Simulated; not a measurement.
{"material": "a (110) superlattice of perovskite SrTiO₃ and BaTiO₃, with 2 and 2 planes of cations in turn, stress-free", "wanted": "its permittivity, soft modes and gap, as a capacitor's dielectric", "series": ["a (hkl) superlattice of perovskite SrTiO₃ and BaTiO₃, with 2 and 2 planes of cations in turn, stress-free: the layers' plane changes", "a (110) superlattice of perovskite SrTiO₃ and BaTiO₃, stress-free: the number of planes of each changes", "a (110) superlattice of perovskite SrTiO₃ and another oxide, with 2 and 2 planes of cations in turn, stress-free: that oxide changes"], "method": "Plane-wave PAW DFT in VASP 6.6.1 (a patched build, r10), at 0 K and without spin, in a neutral periodic cell, Sr₄Ba₄Ti₈O₂₄. It has a cutoff of 600 eV, mostly the GW potentials, a correction for Pulay stress, and 8 k-points, moved a quarter of a step off Γ. The learned potential PET-MAD searched for distortions from 34 shaken starts, and PBEsol relaxed its lowest 2 minima and went on from the lowest. Each functional relaxed the atoms and the lattice itself, and went on downhill wherever a vibration at Γ was unstable, alone or with a strain, whose stiffness was taken from the learned potential. So only distortions with this cell's period were tried. Force constants are by central differences: along all 117 directions in PBEsol, and along the soft and polar ones (12 in r²SCAN+rVV10 and 13 in the LDA) in the others, with PBEsol's between the rest. Optical permittivities and Born charges are by perturbation theory, which VASP doesn't have for meta-GGAs. So each permittivity that is labelled r²SCAN+rVV10 has that functional's structure and forces, but PBEsol's optical part and Born charges on that structure. For fields of 1 MV/cm, the atoms are relaxed at fixed strain under the field's forces on their zero-field Born charges, with the symmetry that the field leaves. Gaps are on a finer mesh through Γ. A hybrid's is for the r²SCAN+rVV10 structure, as PBEsol's gap there plus the hybrid's change from it on a coarse mesh. The dielectric-dependent hybrid is PBE0 with its share of exact exchange set to 1 over PBEsol's mean optical permittivity there.", "definitions": "Permittivities are relative and at fixed strain, for one domain with classical ions at 0 K, and have no part from moving walls, hopping defects or carriers. a, b and c are the conventional axes of the ideal perovskite structure, as this cell deforms them. Where it shears them, values along a, b and c are along the three perpendicular directions that lie nearest to them. A mean is a third of the trace. A numerical range is for every force constant being 0.1 eV/Å² stiffer or softer, and a permittivity is given as over a value where a direction that carries a dipole is too flat to resolve. The permittivity between two fields is the change in electric displacement over the change in field, each applied to the relaxed cell. An axis's soft mode is the lowest transverse vibration that gives at least a tenth of the ions' permittivity along it, or else the one that gives most. Where several give about a tenth, a slight change in the forces can change which that is. A negative frequency is an imaginary one. A polar distortion is one that allows a polarisation which the ions on their ideal sites wouldn't, and may be only a dopant's off-centring. Shifts are from the nearest ideal sites, less the anions' mean shift. Their polarisation has no part from the electrons, and includes that of the atoms that move around a dopant or vacancy, which isn't ferroelectricity. Space groups hold within 0.012 Å, and coordinations are Hoppe's effective ones. A cell's framework is the bonds of the cations on Ti's sites, up to 1.3 times each one's mean length. The cell counts as its phase while it keeps most of the ideal framework's bonds, gains few others, and keeps roughly its shape, so it may be tilted, distorted, or rebuilt around a dopant.", "known_errors": ["Against measurements, where the first method is judged by marks that were set beforehand. In these checks alone, a cell with any polar distortion counts as having a 1/ε of 0, since none of the measured crystals is ferroelectric.", "1/ε of titanates and KTaO₃ at room temperature, in r²SCAN+rVV10, PBEsol and the LDA: 5 values are off by a mean 46%, 61% and 32%, or with signs −43%, −61% and −12% (mark 20%). That misses. Scored again afterwards, with each polar cell's own permittivity: 5 values are off by a mean 36%, 42% and 32%, or with signs −33%, −41% and −12%.", "1/ε of rutile, titanates and BaZrO₃ under 50 K, in r²SCAN+rVV10, PBEsol and the LDA: 6 values are off by a mean 32%, 49% and 31%, or with signs −27%, −49% and −2.7% (mark 20%). That misses.", "1/ε between undoped oxides or their axes, in r²SCAN+rVV10, PBEsol and the LDA: 20 changes are off by 23%, 24% and 26% of their mean size (mark 50%); the sign is right in 20, 20 and 20 of 20 (mark 80%). That passes. Scored again afterwards, with each polar cell's own permittivity: 20 changes are off by 24%, 26% and 26% of their mean size; the sign is right in 20, 19 and 20 of 20.", "Whether a crystal, alloy or strained film is ferroelectric when cold, in r²SCAN+rVV10, PBEsol and the LDA: it's right in 17, 15 and 17 of 19 (mark 80%). That passes.", "SrTiO₃'s permittivity between ±1 MV/cm at room temperature, from a fit that is probably extrapolated, and which of two directions in rutile a field lowers more, in r²SCAN+rVV10, PBEsol and the LDA: 1 value is off by 39%, 54% and 17%, or with signs 39%, 54% and 17% (mark 30%); the sign is right in 1, 1 and 1 of 1 (mark 100%). That misses.", "Undoped oxides' soft modes at room temperature, in r²SCAN+rVV10, PBEsol and the LDA: 11 values are off by a mean 17%, 27% and 15%, or with signs −14%, −27% and −9% (mark 15%). That misses.", "Undoped oxides' lattice constants at room temperature, in r²SCAN+rVV10, PBEsol and the LDA: 12 values are off by a mean 0.2%, 0.3% and 1.2%, or with signs −0.2%, −0.3% and −1.2% (mark 0.5%). That passes.", "Undoped oxides' optical permittivity, which for the first method is PBEsol's on its structure, in r²SCAN+rVV10, PBEsol and the LDA: 7 values are off by a mean 15%, 16% and 15%, or with signs 15%, 16% and 15% (mark 10%). That misses.", "Undoped oxides' gaps, mostly optical ones, in HSE06, the dielectric-dependent hybrid, r²SCAN+rVV10, PBEsol and the LDA: 18 values are off by a mean 8%, 6%, 29%, 42% and 40%, or with signs −2.6%, 3.0%, −29%, −42% and −40% (mark 10%); 11 changes are off by 38%, 20%, 38%, 48% and 43% of their mean size (mark 50%); the sign is right in 10, 11, 10, 9 and 10 of 11 (mark 80%). That passes.", "No superlattice has a check against measurements.", "Undoped SrTiO₃ is slightly ferroelectric here in r²SCAN+rVV10 and PBEsol, but not in the LDA, so a change that undoes this can raise its permittivity. The real crystal isn't polar even when cold, because of its ions' quantum motion, which is left out here.", "A ferroelectric cell's permittivity is that of one frozen domain. So a dopant or strain that makes it more polar can lower it here, and yet raise it at room temperature, by bringing the Curie point nearer. No such permittivity has a check against measurements.", "A finer k-mesh moved a soft mode's force constant by up to 0.1 eV/Å² in rutile, anatase and SrTiO₃, which is about 3% of a permittivity of 100, and 30% of one of 1,000. Equivalent axes can differ by as much. Four cases were repeated whole on finer meshes, which moved their gaps by under 1%.", "In the first 63 repeats in Quantum ESPRESSO, with other potentials, PBEsol's 1/ε differed by a median 3%. Soft crystals differed more: KTaO₃'s permittivity was about 330 here and 2,500 there, and BaO's 109 and 75.", "The learned potential slightly favours polar forms. Of the first 135 cells that were searched again from another seed, two ended lower, by 1 and 4 meV per formula unit. "], "doubts": ["Some of these results are doubtful; see the notes after them."], "static_permittivity_normal_to_the_layers": {"r²SCAN+rVV10": 101, "PBEsol": 109, "LDA": 203}, "static_permittivity_along_a_b_c": {"r²SCAN+rVV10": [86.1, 86.1, 158], "PBEsol": [93.5, 93.5, 150], "LDA": [177, 177, 415]}, "mean_static_permittivity": {"r²SCAN+rVV10": 110, "PBEsol": 112, "LDA": 257}, "principal_static_permittivities": {"r²SCAN+rVV10": [57.0, 101, 172], "PBEsol": [61.2, 109, 166], "LDA": [123, 203, 443]}, "optical_permittivity_along_a_b_c": {"PBEsol on the r²SCAN+rVV10 structure": [6.07, 6.07, 6.18], "PBEsol": [6.08, 6.08, 6.16], "LDA": [6.32, 6.32, 6.39]}, "normal to the layers": {"static_permittivity's_numerical_range": {"r²SCAN+rVV10": [97.8, 105], "PBEsol": [105, 114], "LDA": [189, 220]}, "permittivity_between_fields_of_±1_MV_per_cm": {"r²SCAN+rVV10": 356, "PBEsol": 361, "LDA": 302}, "polarisation_gained_in_each_field_uC_per_cm2": {"r²SCAN+rVV10": [31.45, 31.45], "PBEsol": [31.83, 31.83], "LDA": [26.61, 26.61]}, "energy_stored_in_each_field_J_per_cm3": {"r²SCAN+rVV10": [6.11, 6.11], "PBEsol": [5.82, 5.82], "LDA": [5.1, 5.1]}}, "soft_mode_along_a_b_c_per_cm": {"r²SCAN+rVV10": [123, 123, 118], "PBEsol": [114, 114, 113], "LDA": [68, 68, 68]}, "its_share_of_the_ions'_permittivity": {"r²SCAN+rVV10": [0.12, 0.12, 0.54], "PBEsol": [0.15, 0.15, 0.26], "LDA": [0.1, 0.1, 0.73]}, "the_cell's_lowest_and_highest_optical_vibration_per_cm": {"PBEsol": [81, 806]}, "gap_eV": {"r²SCAN+rVV10": 2.5, "PBEsol": 2.11, "LDA": 1.93, "HSE06": 3.61, "dielectric-dependent hybrid": 3.57}, "dielectric-dependent_hybrid's_share_of_exact_exchange": 0.164, "space_group": {"r²SCAN+rVV10": "Pc, with a polar distortion", "PBEsol": "Pc, with a polar distortion", "LDA": "Pc, with a polar distortion"}, "a_b_c_A": {"r²SCAN+rVV10": [3.955, 3.955, 3.943], "PBEsol": [3.945, 3.945, 3.935], "LDA": [3.904, 3.904, 3.897]}, "angles_deg": {"r²SCAN+rVV10": [90.1, 89.9, 90.2], "PBEsol": [90.1, 89.9, 90.2], "LDA": [90.0, 90.0, 90.2]}, "volume_per_formula_unit_A3": {"r²SCAN+rVV10": 61.67, "PBEsol": 61.23, "LDA": 59.39}, "mean_polar_shift_of_Ti_along_a_b_c_A": {"r²SCAN+rVV10": [-0.085, 0.085, -0.061], "PBEsol": [-0.084, 0.084, -0.065], "LDA": [-0.058, 0.058, -0.036]}, "polarisation_of_the_ions'_shifts_by_formal_charges_uC_per_cm2": {"r²SCAN+rVV10": 18.6, "PBEsol": 19.4, "LDA": 13.2}, "mean_angle_at_the_anions_that_join_octahedra_deg": {"r²SCAN+rVV10": 173.9, "PBEsol": 173.7, "LDA": 175.7}, "what_explains_them_in_r²SCAN+rVV10": {"by_element": {"Sr": {"mean_bond_A": 2.763, "shortest_bond_A": 2.691, "coordination": 11.8, "largest_shift_A": 0.11, "mean_PBEsol_born_charge_along_a_b_c_e": [2.6, 2.6, 2.55]}, "Ba": {"mean_bond_A": 2.813, "shortest_bond_A": 2.748, "coordination": 11.9, "largest_shift_A": 0.07, "mean_PBEsol_born_charge_along_a_b_c_e": [2.76, 2.76, 2.79]}, "Ti": {"mean_bond_A": 1.954, "shortest_bond_A": 1.869, "coordination": 5.6, "largest_shift_A": 0.14, "mean_PBEsol_born_charge_along_a_b_c_e": [6.6, 6.6, 6.8]}, "O": {"largest_shift_A": 0.07, "mean_PBEsol_born_charge_along_a_b_c_e": [-3.09, -3.09, -3.16]}}, "framework's_bonds": {"ideal": 48, "lost": 0, "new": 0}, "valence_edge": {"over_the_mean_potential_at_the_oxygen_cores_eV": 122.15, "elements'_shares": {"O": 0.99}}, "conduction_edge": {"over_the_mean_potential_at_the_oxygen_cores_eV": 124.64, "elements'_shares": {"Ti": 0.92, "O": 0.06}}}, "changes": {"from": "perovskite SrTiO₃, stress-free", "1000 over the mean static permittivity": {"r²SCAN+rVV10": 7.6, "PBEsol": 5.8, "LDA": 2.4, "methods_agree_on_the_sign": "yes"}, "the gap, in eV": {"r²SCAN+rVV10": 0.12, "PBEsol": -0.01, "LDA": -0.05, "HSE06": 0.12, "dielectric-dependent hybrid": 0.15, "methods_agree_on_the_sign": "no"}}, "r²SCAN+rVV10_structure": {"cell_A": [[3.963, -3.963, 0.006], [0.006, -0.006, 7.886], [-7.894, -7.894, 0.0]], "fractional_positions": {"Sr": "0.4901 0.9965 0.7508; 0.4901 0.4965 0.7508; 0.9901 0.9965 0.9992; 0.9901 0.4965 0.9992", "Ba": "0.9954 0.9985 0.5009; 0.9954 0.4985 0.5009; 0.4954 0.9985 0.2491; 0.4954 0.4985 0.2491", "Ti": "0.9855 0.2444 0.7535; 0.9855 0.7444 0.7535; 0.4861 0.2453 0.5036; 0.4861 0.7453 0.5036; 0.9861 0.2453 0.2464; 0.9861 0.7453 0.2464; 0.4855 0.2444 0.9965; 0.4855 0.7444 0.9965", "O": "0.0073 0.0036 0.7556; 0.2594 0.2533 0.8736; 0.0073 0.5036 0.7556; 0.2594 0.7533 0.8736; 0.7594 0.2533 0.8764; 0.7594 0.7533 0.8764; 0.5051 0.0029 0.5055; 0.2602 0.2521 0.6280; 0.7526 0.2522 0.6306; 0.5051 0.5029 0.5055; 0.2602 0.7521 0.6280; 0.7526 0.7522 0.6306; 0.0051 0.0029 0.2445; 0.2582 0.2513 0.3772; 0.0051 0.5029 0.2445; 0.2582 0.7513 0.3772; 0.7582 0.2513 0.3728; 0.7582 0.7513 0.3728; 0.5073 0.0036 0.9944; 0.2526 0.2522 0.1194; 0.7602 0.2521 0.1220; 0.5073 0.5036 0.9944; 0.2526 0.7522 0.1194; 0.7602 0.7521 0.1220"}}, "notes_on_the_results": {"doubts": ["In r²SCAN+rVV10, PBEsol and the LDA a field of 1 MV/cm seems to switch the cell to another polarisation or form, which may even lie slightly lower, so the permittivity between the fields includes that jump, and may not be reversible.", "In r²SCAN+rVV10, PBEsol and the LDA the cell is polar, so its permittivity may be a frozen ferroelectric's, and far from that at room temperature."]}, "run_times": ["a search with the learned potential PET-MAD, 3 runs (20 to 40 atoms): 81 to 232 s each on 16 vCPUs (AMD EPYC).", "PBEsol relaxation in VASP, 3 runs (40 atoms): 264 to 529 s each on 32 vCPUs (AMD EPYC, Intel Xeon).", "PBEsol forces on displaced atoms in VASP, 4 runs (40 atoms): 2,161 to 2,524 s each on 32 vCPUs (AMD EPYC).", "r²SCAN+rVV10 relaxation in VASP (40 atoms): 1,699 s on 32 vCPUs (AMD EPYC).", "PBEsol permittivity and Born charges by perturbation theory in VASP, 2 runs (40 atoms): 2,716 to 3,395 s each on 32 vCPUs (AMD EPYC, Intel Xeon).", "r²SCAN+rVV10 forces on displaced atoms in VASP, 3 runs (40 atoms): 835 to 1,676 s each on 32 vCPUs (AMD EPYC, Intel Xeon).", "r²SCAN+rVV10 relaxation under constant forces in VASP, 4 runs (40 atoms): 1,271 to 1,917 s each on 32 vCPUs (AMD EPYC, Intel Xeon).", "r²SCAN+rVV10 levels on a fine mesh in VASP (40 atoms): 450 s on 32 vCPUs (Intel Xeon).", "PBEsol relaxation under constant forces in VASP (40 atoms): 804 s on 32 vCPUs (Intel Xeon).", "PBEsol levels on a fine mesh in VASP, 2 runs (40 atoms): 379 to 448 s each on 32 vCPUs (AMD EPYC).", "LDA relaxation in VASP (40 atoms): 511 s on 32 vCPUs (AMD EPYC).", "LDA forces on displaced atoms in VASP, 2 runs (40 atoms): 165 to 1,333 s each on 32 vCPUs (AMD EPYC, Intel Xeon).", "LDA permittivity and Born charges by perturbation theory in VASP (40 atoms): 1,840 s on 32 vCPUs (AMD EPYC).", "LDA relaxation under constant forces in VASP, 2 runs (40 atoms): 108 to 1,251 s each on 32 vCPUs (AMD EPYC, Intel Xeon).", "LDA levels on a fine mesh in VASP (40 atoms): 581 s on 32 vCPUs (Intel Xeon).", "HSE06 single point in VASP, 3 runs (20 to 40 atoms): 371 to 575 s each on 32 vCPUs (AMD EPYC, Intel Xeon).", "dielectric-dependent hybrid single point in VASP (40 atoms): 541 s on 32 vCPUs (Intel Xeon).", "PBEsol relaxation in VASP, 6 runs (20 atoms): 125 to 316 s each on 16 vCPUs (AMD EPYC, Intel Xeon).", "PBEsol forces on displaced atoms in VASP, 4 runs (20 atoms): 767 to 1,289 s each on 16 vCPUs (AMD EPYC).", "r²SCAN+rVV10 relaxation in VASP, 3 runs (20 atoms): 293 to 1,237 s each on 16 vCPUs (AMD EPYC).", "PBEsol permittivity and Born charges by perturbation theory in VASP, 2 runs (20 atoms): 1,120 to 1,308 s each on 16 vCPUs (AMD EPYC, Intel Xeon).", "r²SCAN+rVV10 forces on displaced atoms in VASP, 5 runs (20 atoms): 593 to 859 s each on 16 vCPUs (AMD EPYC).", "LDA relaxation in VASP, 2 runs (20 atoms): 174 to 856 s each on 16 vCPUs (AMD EPYC, Intel Xeon).", "LDA forces on displaced atoms in VASP, 3 runs (20 atoms): 135 to 547 s each on 16 vCPUs (AMD EPYC).", "PBEsol levels on a fine mesh in VASP, 2 runs (20 atoms): 176 to 291 s each on 16 vCPUs (AMD EPYC)."]}